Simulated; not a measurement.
{"series": "interstitial H in a stack of h-BN on monolayer WSe₂, by its depth at interface 2, monolayer WSe₂ over h-BN", "what_changes": "its depth, and with it the local bonds and strain, and the potential of any built-in field, which in a glass is an accident of this small cell", "about": "These values are gathered from the members' own records, and the series may have further members that aren't given here. A pair of members is compared in the methods that have both. The methods disagree on it if two put it in opposite orders, each by more than any stated margin, and it's otherwise too close to tell if one is within that margin. Signs are counted likewise. A percentage is null where the mean size is within the margin. Agreement between methods doesn't show that they're right.", "quantities": [{"quantity": "the formation energy of charge −1, in eV, with atoms exchanged with their elements and the Fermi level at the valence edge of monolayer WSe₂", "methods_and_checks": ["Plane-wave PAW DFT, with waves that fade out about a cutoff of 510 eV and end at 561, the one k-point (¼, ¼, ¼) and 0.01 eV of Gaussian smearing. The meta-GGA r²SCAN and the screened hybrid HSE06 each relaxed all the atoms, at a fixed lattice. In this stack r²SCAN has rVV10 and HSE06 has D3(BJ), and the others have no dispersion. In the model that corrects for periodic images, the sheet has its bulk crystal's permittivities over one layer's spacing, and a further 0.6 Å of vacuum, with smoothed edges, parts it from the insulator on each side. That width was fitted to the far atoms' potentials in 58 charged states of such stacks with glasses, and in five with h-BN. Each cell is a periodic stack of 200 to 350 atoms or so, and a charge's images are corrected for in a model of layered dielectrics. Each charge has the lowest form that a search found near that site with the charge kept at the defect. Where a level lies outside the stack's gap, one of its charges is only metastable, and may lie several eV over a form that gives its carrier to the bands. A layer's band edges are calculated apart, in the same functional on a k-mesh, and lined up by the potential at its inner atoms. They are the bulk material's, and lack a thin layer's confinement, though a monolayer's are those of the lone sheet. A crystal's have r²SCAN's shift from spin–orbit coupling, which nothing else has, and a glass's lie in the tails of its bands. Against 10 measured levels of dangling bonds at Si and SiC under SiO₂, HSE06 was 0.58 eV off on average (28% of the gap). That failed our check, as it did no better between like cases than predicting no change. On Si its +1/0 levels were on average 0.31 eV too low (28%), and its 0/−1 levels 0.13 eV too high (12%). On SiC those of a C adatom over a second-layer C, which may not be the measured centre, were 2.01 eV too high (62%). Against 46 measured levels of main-group defects in bulk crystals, placed in the middle of such stacks' channels, HSE06 gave a value for 43, and was 0.13 eV off on average (7% of the gap). That missed our marks, but beat predicting no change between like cases. Against 24 measured levels of transition metals placed likewise, HSE06 was 0.18 eV off on average (13% of the gap). That passed our check. Against 9 measured levels in insulators, which are less surely assigned, HSE06 gave a value for 7, and was 0.54 eV off on average (8% of the insulator's calculated gap), mostly too low. That missed our marks, but beat predicting no change between like cases. Against 36 measured valence offsets at insulators, HSE06 was 0.73 eV off on average (36% of their size), mostly too low. That missed our marks, but beat predicting no change between like cases. HSE06's isotropic hyperfine couplings were a median of 22% from 9 measured ones. That missed our marks, but beat predicting no change between like cases."], "members": [{"member": "3.5 Å into the h-BN from interface 2, monolayer WSe₂ over h-BN (started beside N162)", "note": "In HSE06's charge +1, 0 and −1 the whole sheet has slid along the film, as only so small a cell allows. That is in its energy. In HSE06's charge +1, 0 and −1 the atoms that have moved or rebonded reach nearly or right across the cell, so that form may need its own periodic images. In HSE06's charge −1 one of the h-BN's layers has slid by 1.4 Å, as only so small a cell allows. That is in its energy, but not in the distortions.", "HSE06": 3.27, "HISS": 3.69, "r²SCAN": 3.05}, {"member": "0.0 Å into the h-BN from interface 2, monolayer WSe₂ over h-BN (started beside Se11)", "note": "In HSE06's charge +1 and 0 the whole sheet has slid along the film, as only so small a cell allows. That is in its energy. In HSE06's charge +1 and −1 the atoms that have moved or rebonded reach nearly or right across the cell, so that form may need its own periodic images. ", "HSE06": 2.94, "HISS": 3.27, "r²SCAN": 2.77}, {"member": "0.0 Å into the h-BN from interface 2, monolayer WSe₂ over h-BN (started beside N161)", "note": "In HSE06's charge +1 and 0 the whole sheet has slid along the film, as only so small a cell allows. That is in its energy. In HSE06's charge +1 and −1 the atoms that have moved or rebonded reach nearly or right across the cell, so that form may need its own periodic images. ", "HSE06": 2.94, "HISS": 3.27, "r²SCAN": 2.77}], "agreement": {"margin": 0.05, "all methods": {"on_each_member's_sign": {"agree": 3, "disagree": 0}, "on_each_pair's_order": {"agree": 2, "disagree": 0, "too_close_to_tell": 1}}, "HISS against HSE06": {"on_each_member's_sign": {"agree": 3, "disagree": 0}, "on_each_pair's_order": {"agree": 2, "disagree": 0, "too_close_to_tell": 1}, "mean_difference": 0.36, "mean_absolute_difference_as_percent_of_the_mean_size": 11.8, "mean_absolute_difference_in_changes_between_members_as_percent_of_their_mean_size": 27.3}, "r²SCAN against HSE06": {"on_each_member's_sign": {"agree": 3, "disagree": 0}, "on_each_pair's_order": {"agree": 2, "disagree": 0, "too_close_to_tell": 1}, "mean_difference": -0.187, "mean_absolute_difference_as_percent_of_the_mean_size": 6.1, "mean_absolute_difference_in_changes_between_members_as_percent_of_their_mean_size": 15.2}}}, {"quantity": "the level 0/−1, in eV over the valence edge of monolayer WSe₂", "methods_and_checks": ["Plane-wave PAW DFT, with waves that fade out about a cutoff of 510 eV and end at 561, the one k-point (¼, ¼, ¼) and 0.01 eV of Gaussian smearing. The meta-GGA r²SCAN and the screened hybrid HSE06 each relaxed all the atoms, at a fixed lattice. In this stack r²SCAN has rVV10 and HSE06 has D3(BJ), and the others have no dispersion. In the model that corrects for periodic images, the sheet has its bulk crystal's permittivities over one layer's spacing, and a further 0.6 Å of vacuum, with smoothed edges, parts it from the insulator on each side. That width was fitted to the far atoms' potentials in 58 charged states of such stacks with glasses, and in five with h-BN. Each cell is a periodic stack of 200 to 350 atoms or so, and a charge's images are corrected for in a model of layered dielectrics. Each charge has the lowest form that a search found near that site with the charge kept at the defect. Where a level lies outside the stack's gap, one of its charges is only metastable, and may lie several eV over a form that gives its carrier to the bands. A layer's band edges are calculated apart, in the same functional on a k-mesh, and lined up by the potential at its inner atoms. They are the bulk material's, and lack a thin layer's confinement, though a monolayer's are those of the lone sheet. A crystal's have r²SCAN's shift from spin–orbit coupling, which nothing else has, and a glass's lie in the tails of its bands. Against 10 measured levels of dangling bonds at Si and SiC under SiO₂, HSE06 was 0.58 eV off on average (28% of the gap). That failed our check, as it did no better between like cases than predicting no change. On Si its +1/0 levels were on average 0.31 eV too low (28%), and its 0/−1 levels 0.13 eV too high (12%). On SiC those of a C adatom over a second-layer C, which may not be the measured centre, were 2.01 eV too high (62%). Against 46 measured levels of main-group defects in bulk crystals, placed in the middle of such stacks' channels, HSE06 gave a value for 43, and was 0.13 eV off on average (7% of the gap). That missed our marks, but beat predicting no change between like cases. Against 24 measured levels of transition metals placed likewise, HSE06 was 0.18 eV off on average (13% of the gap). That passed our check. Against 9 measured levels in insulators, which are less surely assigned, HSE06 gave a value for 7, and was 0.54 eV off on average (8% of the insulator's calculated gap), mostly too low. That missed our marks, but beat predicting no change between like cases. Against 36 measured valence offsets at insulators, HSE06 was 0.73 eV off on average (36% of their size), mostly too low. That missed our marks, but beat predicting no change between like cases. HSE06's isotropic hyperfine couplings were a median of 22% from 9 measured ones. That missed our marks, but beat predicting no change between like cases."], "members": [{"member": "in charge 0, 3.3 Å into the h-BN from interface 2, monolayer WSe₂ over h-BN; in charge −1, 3.5 Å into the h-BN from interface 2, monolayer WSe₂ over h-BN (started beside N162)", "note": "In HSE06 these two charges are never the lowest together. In HSE06's charge +1, 0 and −1 the whole sheet has slid along the film, as only so small a cell allows. That is in its energy. In HSE06's charge +1, 0 and −1 the atoms that have moved or rebonded reach nearly or right across the cell, so that form may need its own periodic images. In HSE06's charge −1 one of the h-BN's layers has slid by 1.4 Å, as only so small a cell allows. That is in its energy, but not in the distortions.", "r²SCAN": 0.5}, {"member": "in charge 0, 0.5 Å into the monolayer WSe₂ from interface 2, monolayer WSe₂ over h-BN; in charge −1, 0.0 Å into the h-BN from interface 2, monolayer WSe₂ over h-BN (started beside N161)", "note": "In HSE06 these two charges are never the lowest together. In HSE06's charge +1 and 0 the whole sheet has slid along the film, as only so small a cell allows. That is in its energy. In HSE06's charge +1 and −1 the atoms that have moved or rebonded reach nearly or right across the cell, so that form may need its own periodic images. ", "HSE06": 0.97}, {"member": "in charge 0, 0.5 Å into the monolayer WSe₂ from interface 2, monolayer WSe₂ over h-BN; in charge −1, 0.0 Å into the h-BN from interface 2, monolayer WSe₂ over h-BN (started beside Se11)", "note": "In HSE06 these two charges are never the lowest together. In HSE06's charge +1 and 0 the whole sheet has slid along the film, as only so small a cell allows. That is in its energy. In HSE06's charge +1 and −1 the atoms that have moved or rebonded reach nearly or right across the cell, so that form may need its own periodic images. ", "HSE06": 0.98}]}, {"quantity": "the level +1/−1, in eV over the valence edge of monolayer WSe₂", "methods_and_checks": ["Plane-wave PAW DFT, with waves that fade out about a cutoff of 510 eV and end at 561, the one k-point (¼, ¼, ¼) and 0.01 eV of Gaussian smearing. The meta-GGA r²SCAN and the screened hybrid HSE06 each relaxed all the atoms, at a fixed lattice. In this stack r²SCAN has rVV10 and HSE06 has D3(BJ), and the others have no dispersion. In the model that corrects for periodic images, the sheet has its bulk crystal's permittivities over one layer's spacing, and a further 0.6 Å of vacuum, with smoothed edges, parts it from the insulator on each side. That width was fitted to the far atoms' potentials in 58 charged states of such stacks with glasses, and in five with h-BN. Each cell is a periodic stack of 200 to 350 atoms or so, and a charge's images are corrected for in a model of layered dielectrics. Each charge has the lowest form that a search found near that site with the charge kept at the defect. Where a level lies outside the stack's gap, one of its charges is only metastable, and may lie several eV over a form that gives its carrier to the bands. A layer's band edges are calculated apart, in the same functional on a k-mesh, and lined up by the potential at its inner atoms. They are the bulk material's, and lack a thin layer's confinement, though a monolayer's are those of the lone sheet. A crystal's have r²SCAN's shift from spin–orbit coupling, which nothing else has, and a glass's lie in the tails of its bands. Against 10 measured levels of dangling bonds at Si and SiC under SiO₂, HSE06 was 0.58 eV off on average (28% of the gap). That failed our check, as it did no better between like cases than predicting no change. On Si its +1/0 levels were on average 0.31 eV too low (28%), and its 0/−1 levels 0.13 eV too high (12%). On SiC those of a C adatom over a second-layer C, which may not be the measured centre, were 2.01 eV too high (62%). Against 46 measured levels of main-group defects in bulk crystals, placed in the middle of such stacks' channels, HSE06 gave a value for 43, and was 0.13 eV off on average (7% of the gap). That missed our marks, but beat predicting no change between like cases. Against 24 measured levels of transition metals placed likewise, HSE06 was 0.18 eV off on average (13% of the gap). That passed our check. Against 9 measured levels in insulators, which are less surely assigned, HSE06 gave a value for 7, and was 0.54 eV off on average (8% of the insulator's calculated gap), mostly too low. That missed our marks, but beat predicting no change between like cases. Against 36 measured valence offsets at insulators, HSE06 was 0.73 eV off on average (36% of their size), mostly too low. That missed our marks, but beat predicting no change between like cases. HSE06's isotropic hyperfine couplings were a median of 22% from 9 measured ones. That missed our marks, but beat predicting no change between like cases."], "members": [{"member": "in charge +1, 3.1 Å into the h-BN from interface 2, monolayer WSe₂ over h-BN; in charge −1, 3.5 Å into the h-BN from interface 2, monolayer WSe₂ over h-BN (started beside N162)", "note": "In HSE06's charge +1, 0 and −1 the whole sheet has slid along the film, as only so small a cell allows. That is in its energy. In HSE06's charge +1, 0 and −1 the atoms that have moved or rebonded reach nearly or right across the cell, so that form may need its own periodic images. In HSE06's charge −1 one of the h-BN's layers has slid by 1.4 Å, as only so small a cell allows. That is in its energy, but not in the distortions.", "HSE06": 1.41, "HISS": 1.64, "TASK": 1.29, "r²SCAN": 1.18}, {"member": "in charge +1, 0.5 Å into the h-BN from interface 2, monolayer WSe₂ over h-BN; in charge −1, 0.0 Å into the h-BN from interface 2, monolayer WSe₂ over h-BN (started beside N161)", "note": "In HSE06's charge +1 and 0 the whole sheet has slid along the film, as only so small a cell allows. That is in its energy. In HSE06's charge +1 and −1 the atoms that have moved or rebonded reach nearly or right across the cell, so that form may need its own periodic images. ", "HSE06": 1.28, "HISS": 1.46, "TASK": 1.18, "r²SCAN": 1.07}, {"member": "in charge +1, 0.5 Å into the h-BN from interface 2, monolayer WSe₂ over h-BN; in charge −1, 0.0 Å into the h-BN from interface 2, monolayer WSe₂ over h-BN (started beside Se11)", "note": "In HSE06's charge +1 and 0 the whole sheet has slid along the film, as only so small a cell allows. That is in its energy. In HSE06's charge +1 and −1 the atoms that have moved or rebonded reach nearly or right across the cell, so that form may need its own periodic images. ", "HSE06": 1.28, "HISS": 1.46, "TASK": 1.18, "r²SCAN": 1.07}], "agreement": {"margin": 0.05, "HISS against HSE06": {"on_each_member's_sign": {"agree": 3, "disagree": 0}, "on_each_pair's_order": {"agree": 2, "disagree": 0, "too_close_to_tell": 1}, "mean_difference": 0.197, "mean_absolute_difference_as_percent_of_the_mean_size": 14.9, "mean_absolute_difference_in_changes_between_members_as_percent_of_their_mean_size": 38.5}, "TASK against HSE06": {"on_each_member's_sign": {"agree": 3, "disagree": 0}, "on_each_pair's_order": {"agree": 2, "disagree": 0, "too_close_to_tell": 1}, "mean_difference": -0.107, "mean_absolute_difference_as_percent_of_the_mean_size": 8.1, "mean_absolute_difference_in_changes_between_members_as_percent_of_their_mean_size": 15.4}, "r²SCAN against HSE06": {"on_each_member's_sign": {"agree": 3, "disagree": 0}, "on_each_pair's_order": {"agree": 2, "disagree": 0, "too_close_to_tell": 1}, "mean_difference": -0.217, "mean_absolute_difference_as_percent_of_the_mean_size": 16.4, "mean_absolute_difference_in_changes_between_members_as_percent_of_their_mean_size": 15.4}}}, {"quantity": "the formation energy of charge 0, in eV, with atoms exchanged with their elements", "methods_and_checks": ["Plane-wave PAW DFT, with waves that fade out about a cutoff of 510 eV and end at 561, the one k-point (¼, ¼, ¼) and 0.01 eV of Gaussian smearing. The meta-GGA r²SCAN and the screened hybrid HSE06 each relaxed all the atoms, at a fixed lattice. In this stack r²SCAN has rVV10 and HSE06 has D3(BJ), and the others have no dispersion. In the model that corrects for periodic images, the sheet has its bulk crystal's permittivities over one layer's spacing, and a further 0.6 Å of vacuum, with smoothed edges, parts it from the insulator on each side. That width was fitted to the far atoms' potentials in 58 charged states of such stacks with glasses, and in five with h-BN. Each cell is a periodic stack of 200 to 350 atoms or so, and a charge's images are corrected for in a model of layered dielectrics. Each charge has the lowest form that a search found near that site with the charge kept at the defect. Where a level lies outside the stack's gap, one of its charges is only metastable, and may lie several eV over a form that gives its carrier to the bands. A layer's band edges are calculated apart, in the same functional on a k-mesh, and lined up by the potential at its inner atoms. They are the bulk material's, and lack a thin layer's confinement, though a monolayer's are those of the lone sheet. A crystal's have r²SCAN's shift from spin–orbit coupling, which nothing else has, and a glass's lie in the tails of its bands. Against 10 measured levels of dangling bonds at Si and SiC under SiO₂, HSE06 was 0.58 eV off on average (28% of the gap). That failed our check, as it did no better between like cases than predicting no change. On Si its +1/0 levels were on average 0.31 eV too low (28%), and its 0/−1 levels 0.13 eV too high (12%). On SiC those of a C adatom over a second-layer C, which may not be the measured centre, were 2.01 eV too high (62%). Against 46 measured levels of main-group defects in bulk crystals, placed in the middle of such stacks' channels, HSE06 gave a value for 43, and was 0.13 eV off on average (7% of the gap). That missed our marks, but beat predicting no change between like cases. Against 24 measured levels of transition metals placed likewise, HSE06 was 0.18 eV off on average (13% of the gap). That passed our check. Against 9 measured levels in insulators, which are less surely assigned, HSE06 gave a value for 7, and was 0.54 eV off on average (8% of the insulator's calculated gap), mostly too low. That missed our marks, but beat predicting no change between like cases. Against 36 measured valence offsets at insulators, HSE06 was 0.73 eV off on average (36% of their size), mostly too low. That missed our marks, but beat predicting no change between like cases. HSE06's isotropic hyperfine couplings were a median of 22% from 9 measured ones. That missed our marks, but beat predicting no change between like cases."], "members": [{"member": "3.3 Å into the h-BN from interface 2, monolayer WSe₂ over h-BN (started beside N162)", "note": "In HSE06's charge +1, 0 and −1 the whole sheet has slid along the film, as only so small a cell allows. That is in its energy. In HSE06's charge +1, 0 and −1 the atoms that have moved or rebonded reach nearly or right across the cell, so that form may need its own periodic images. In HSE06's charge −1 one of the h-BN's layers has slid by 1.4 Å, as only so small a cell allows. That is in its energy, but not in the distortions.", "HSE06": 2.63, "HISS": 2.88, "r²SCAN": 2.55}, {"member": "0.5 Å into the monolayer WSe₂ from interface 2, monolayer WSe₂ over h-BN (started beside N161)", "note": "In HSE06's charge +1 and 0 the whole sheet has slid along the film, as only so small a cell allows. That is in its energy. In HSE06's charge +1 and −1 the atoms that have moved or rebonded reach nearly or right across the cell, so that form may need its own periodic images. ", "HSE06": 1.97, "r²SCAN": 1.96}, {"member": "0.5 Å into the monolayer WSe₂ from interface 2, monolayer WSe₂ over h-BN (started beside Se11)", "note": "In HSE06's charge +1 and 0 the whole sheet has slid along the film, as only so small a cell allows. That is in its energy. In HSE06's charge +1 and −1 the atoms that have moved or rebonded reach nearly or right across the cell, so that form may need its own periodic images. ", "HSE06": 1.97, "r²SCAN": 1.96}], "agreement": {"margin": 0.05, "all methods": {"on_each_member's_sign": {"agree": 3, "disagree": 0}, "on_each_pair's_order": {"agree": 2, "disagree": 0, "too_close_to_tell": 1}}, "r²SCAN against HSE06": {"on_each_member's_sign": {"agree": 3, "disagree": 0}, "on_each_pair's_order": {"agree": 2, "disagree": 0, "too_close_to_tell": 1}, "mean_difference": -0.0333, "mean_absolute_difference_as_percent_of_the_mean_size": 1.5, "mean_absolute_difference_in_changes_between_members_as_percent_of_their_mean_size": 10.6}}}, {"quantity": "the level +1/0, in eV over the valence edge of monolayer WSe₂", "methods_and_checks": ["Plane-wave PAW DFT, with waves that fade out about a cutoff of 510 eV and end at 561, the one k-point (¼, ¼, ¼) and 0.01 eV of Gaussian smearing. The meta-GGA r²SCAN and the screened hybrid HSE06 each relaxed all the atoms, at a fixed lattice. In this stack r²SCAN has rVV10 and HSE06 has D3(BJ), and the others have no dispersion. In the model that corrects for periodic images, the sheet has its bulk crystal's permittivities over one layer's spacing, and a further 0.6 Å of vacuum, with smoothed edges, parts it from the insulator on each side. That width was fitted to the far atoms' potentials in 58 charged states of such stacks with glasses, and in five with h-BN. Each cell is a periodic stack of 200 to 350 atoms or so, and a charge's images are corrected for in a model of layered dielectrics. Each charge has the lowest form that a search found near that site with the charge kept at the defect. Where a level lies outside the stack's gap, one of its charges is only metastable, and may lie several eV over a form that gives its carrier to the bands. A layer's band edges are calculated apart, in the same functional on a k-mesh, and lined up by the potential at its inner atoms. They are the bulk material's, and lack a thin layer's confinement, though a monolayer's are those of the lone sheet. A crystal's have r²SCAN's shift from spin–orbit coupling, which nothing else has, and a glass's lie in the tails of its bands. Against 10 measured levels of dangling bonds at Si and SiC under SiO₂, HSE06 was 0.58 eV off on average (28% of the gap). That failed our check, as it did no better between like cases than predicting no change. On Si its +1/0 levels were on average 0.31 eV too low (28%), and its 0/−1 levels 0.13 eV too high (12%). On SiC those of a C adatom over a second-layer C, which may not be the measured centre, were 2.01 eV too high (62%). Against 46 measured levels of main-group defects in bulk crystals, placed in the middle of such stacks' channels, HSE06 gave a value for 43, and was 0.13 eV off on average (7% of the gap). That missed our marks, but beat predicting no change between like cases. Against 24 measured levels of transition metals placed likewise, HSE06 was 0.18 eV off on average (13% of the gap). That passed our check. Against 9 measured levels in insulators, which are less surely assigned, HSE06 gave a value for 7, and was 0.54 eV off on average (8% of the insulator's calculated gap), mostly too low. That missed our marks, but beat predicting no change between like cases. Against 36 measured valence offsets at insulators, HSE06 was 0.73 eV off on average (36% of their size), mostly too low. That missed our marks, but beat predicting no change between like cases. HSE06's isotropic hyperfine couplings were a median of 22% from 9 measured ones. That missed our marks, but beat predicting no change between like cases."], "members": [{"member": "in charge +1, 3.1 Å into the h-BN from interface 2, monolayer WSe₂ over h-BN; in charge 0, 3.3 Å into the h-BN from interface 2, monolayer WSe₂ over h-BN (started beside N162)", "note": "In HSE06 these two charges are never the lowest together. In HSE06's charge +1, 0 and −1 the whole sheet has slid along the film, as only so small a cell allows. That is in its energy. In HSE06's charge +1, 0 and −1 the atoms that have moved or rebonded reach nearly or right across the cell, so that form may need its own periodic images. In HSE06's charge −1 one of the h-BN's layers has slid by 1.4 Å, as only so small a cell allows. That is in its energy, but not in the distortions.", "HSE06": 2.18, "HISS": 2.47, "TASK": 2.19, "r²SCAN": 1.87}, {"member": "in charge +1, 0.5 Å into the h-BN from interface 2, monolayer WSe₂ over h-BN; in charge 0, 0.5 Å into the monolayer WSe₂ from interface 2, monolayer WSe₂ over h-BN (started beside N161)", "note": "In HSE06 these two charges are never the lowest together. In HSE06's charge +1 and 0 the whole sheet has slid along the film, as only so small a cell allows. That is in its energy. In HSE06's charge +1 and −1 the atoms that have moved or rebonded reach nearly or right across the cell, so that form may need its own periodic images. ", "HSE06": 1.58, "r²SCAN": 1.33}, {"member": "in charge +1, 0.5 Å into the h-BN from interface 2, monolayer WSe₂ over h-BN; in charge 0, 0.5 Å into the monolayer WSe₂ from interface 2, monolayer WSe₂ over h-BN (started beside Se11)", "note": "In HSE06 these two charges are never the lowest together. In HSE06's charge +1 and 0 the whole sheet has slid along the film, as only so small a cell allows. That is in its energy. In HSE06's charge +1 and −1 the atoms that have moved or rebonded reach nearly or right across the cell, so that form may need its own periodic images. ", "HSE06": 1.58, "r²SCAN": 1.33}], "agreement": {"margin": 0.05, "r²SCAN against HSE06": {"on_each_member's_sign": {"agree": 3, "disagree": 0}, "on_each_pair's_order": {"agree": 2, "disagree": 0, "too_close_to_tell": 1}, "mean_difference": -0.27, "mean_absolute_difference_as_percent_of_the_mean_size": 15.2, "mean_absolute_difference_in_changes_between_members_as_percent_of_their_mean_size": 10.0}}}, {"quantity": "the formation energy of charge +1, in eV, with atoms exchanged with their elements and the Fermi level at the valence edge of monolayer WSe₂", "methods_and_checks": ["Plane-wave PAW DFT, with waves that fade out about a cutoff of 510 eV and end at 561, the one k-point (¼, ¼, ¼) and 0.01 eV of Gaussian smearing. The meta-GGA r²SCAN and the screened hybrid HSE06 each relaxed all the atoms, at a fixed lattice. In this stack r²SCAN has rVV10 and HSE06 has D3(BJ), and the others have no dispersion. In the model that corrects for periodic images, the sheet has its bulk crystal's permittivities over one layer's spacing, and a further 0.6 Å of vacuum, with smoothed edges, parts it from the insulator on each side. That width was fitted to the far atoms' potentials in 58 charged states of such stacks with glasses, and in five with h-BN. Each cell is a periodic stack of 200 to 350 atoms or so, and a charge's images are corrected for in a model of layered dielectrics. Each charge has the lowest form that a search found near that site with the charge kept at the defect. Where a level lies outside the stack's gap, one of its charges is only metastable, and may lie several eV over a form that gives its carrier to the bands. A layer's band edges are calculated apart, in the same functional on a k-mesh, and lined up by the potential at its inner atoms. They are the bulk material's, and lack a thin layer's confinement, though a monolayer's are those of the lone sheet. A crystal's have r²SCAN's shift from spin–orbit coupling, which nothing else has, and a glass's lie in the tails of its bands. Against 10 measured levels of dangling bonds at Si and SiC under SiO₂, HSE06 was 0.58 eV off on average (28% of the gap). That failed our check, as it did no better between like cases than predicting no change. On Si its +1/0 levels were on average 0.31 eV too low (28%), and its 0/−1 levels 0.13 eV too high (12%). On SiC those of a C adatom over a second-layer C, which may not be the measured centre, were 2.01 eV too high (62%). Against 46 measured levels of main-group defects in bulk crystals, placed in the middle of such stacks' channels, HSE06 gave a value for 43, and was 0.13 eV off on average (7% of the gap). That missed our marks, but beat predicting no change between like cases. Against 24 measured levels of transition metals placed likewise, HSE06 was 0.18 eV off on average (13% of the gap). That passed our check. Against 9 measured levels in insulators, which are less surely assigned, HSE06 gave a value for 7, and was 0.54 eV off on average (8% of the insulator's calculated gap), mostly too low. That missed our marks, but beat predicting no change between like cases. Against 36 measured valence offsets at insulators, HSE06 was 0.73 eV off on average (36% of their size), mostly too low. That missed our marks, but beat predicting no change between like cases. HSE06's isotropic hyperfine couplings were a median of 22% from 9 measured ones. That missed our marks, but beat predicting no change between like cases."], "members": [{"member": "3.1 Å into the h-BN from interface 2, monolayer WSe₂ over h-BN (started beside N162)", "note": "In HSE06's charge +1, 0 and −1 the whole sheet has slid along the film, as only so small a cell allows. That is in its energy. In HSE06's charge +1, 0 and −1 the atoms that have moved or rebonded reach nearly or right across the cell, so that form may need its own periodic images. In HSE06's charge −1 one of the h-BN's layers has slid by 1.4 Å, as only so small a cell allows. That is in its energy, but not in the distortions.", "HSE06": 0.44, "HISS": 0.41, "r²SCAN": 0.68}, {"member": "0.5 Å into the h-BN from interface 2, monolayer WSe₂ over h-BN (started beside N161)", "note": "In HSE06's charge +1 and 0 the whole sheet has slid along the film, as only so small a cell allows. That is in its energy. In HSE06's charge +1 and −1 the atoms that have moved or rebonded reach nearly or right across the cell, so that form may need its own periodic images. ", "HSE06": 0.38, "HISS": 0.34, "r²SCAN": 0.63}, {"member": "0.5 Å into the h-BN from interface 2, monolayer WSe₂ over h-BN (started beside Se11)", "note": "In HSE06's charge +1 and 0 the whole sheet has slid along the film, as only so small a cell allows. That is in its energy. In HSE06's charge +1 and −1 the atoms that have moved or rebonded reach nearly or right across the cell, so that form may need its own periodic images. ", "HSE06": 0.38, "HISS": 0.34, "r²SCAN": 0.63}], "agreement": {"margin": 0.05, "all methods": {"on_each_member's_sign": {"agree": 3, "disagree": 0}, "on_each_pair's_order": {"agree": 0, "disagree": 0, "too_close_to_tell": 3}}, "HISS against HSE06": {"on_each_member's_sign": {"agree": 3, "disagree": 0}, "on_each_pair's_order": {"agree": 2, "disagree": 0, "too_close_to_tell": 1}, "mean_difference": -0.0367, "mean_absolute_difference_as_percent_of_the_mean_size": 9.2, "mean_absolute_difference_in_changes_between_members_as_percent_of_their_mean_size": null}, "r²SCAN against HSE06": {"on_each_member's_sign": {"agree": 3, "disagree": 0}, "on_each_pair's_order": {"agree": 0, "disagree": 0, "too_close_to_tell": 3}, "mean_difference": 0.247, "mean_absolute_difference_as_percent_of_the_mean_size": 61.7, "mean_absolute_difference_in_changes_between_members_as_percent_of_their_mean_size": null}}}]}